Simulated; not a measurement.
{"formula": "Mg2NiH4", "space_group": "C2/c", "property": "refractive index and optical absorption", "method": {"name": "r²SCAN by independent particles, moved to HSE06's gap, without excitons, local fields, phonons or spin–orbit coupling", "program": "dft", "known_error": "In our tests on 54 crystals with direct gaps over 1.2 eV, it missed the refractive index measured below the gap by 3% on average, while Abbe numbers were about a quarter too high, and absorption near the edge was often only half the measured."}, "notes": ["The onsets share the error of HSE06's gap. In our tests on eight compounds of Cr, Fe, Co or Ni without moments, HSE06's gap was always wider than the measured one, by 0.5 to 2.3 eV, about as much as it lay above plain r²SCAN's.", "Coordinates of k are in the reciprocal axes of the conventional cell.", "The remaining notes are on the crystal's structure and ground state.", "The gap in r²SCAN is typically 20 to 30% too narrow, by our tests."], "structure": {"cell": {"a": 14.259, "b": 6.349, "c": 6.426, "beta": 113.52}, "sites": [["Mg", "4e", 0, 0.025, 0.25], ["Mg", "4e", 0, 0.5275, 0.25], ["Mg", "8f", 0.236, 0.0129, 0.9207], ["Ni", "8f", 0.1202, 0.2301, 0.0822], ["H", "8f", 0.0116, 0.2921, 0.0554], ["H", "8f", 0.1235, 0.0106, 0.5771], ["H", "8f", 0.1385, 0.3146, 0.8776], ["H", "8f", 0.2093, 0.3059, 0.3025]], "relaxed_in": "r²SCAN", "starting_structure": "a calculated one from the Materials Project"}, "values": {"refractive_index_at_long_wavelengths": 2.48, "electronic_permittivity": 6.13, "refractive_index_at_589_nm": 2.71, "refractive_index_at_589_nm_by_polarisation": {"along b": 2.71, "at 38° from c": 2.71, "at 15° from a": 2.73}, "birefringence_at_long_wavelengths": 0.013, "birefringence_at_589_nm": 0.019, "abbe_number": null, "onset_of_direct_absorption_at_1_per_μm_eV": 2.78, "onset_above_band_gap_eV": 0.27, "onset_of_direct_absorption_at_10_per_μm_eV": 3.19, "direct_absorption_at_589_nm_per_μm": 0, "efficiency_of_an_ideal_solar_cell_0.5_μm_thick_by_direct_absorption_percent": 6.8}, "ground_state": {"method": "r²SCAN", "program": "dft", "energy_above_hull_meV_per_atom": 0, "magnetic_order": "none"}, "notes_on_the_results": {"notes": ["Every transition is moved up by 0.61 eV, which makes the least direct gap 2.62 eV, as in HSE06. The band gap in HSE06 is 2.51 eV, and without phonons nothing is absorbed between the two.", "The transition across r²SCAN's least direct gap, at a point near k = (0.3, 0, 0.2), is weak: its Kane energy 2|p|²/m is 0.03 eV, as a mean over polarisations. The first transition at that point whose mean Kane energy is 1 eV or more lies 0.89 eV higher.", "Some polarisation reaches 1 per μm at 2.75 eV, and at 2.99 eV all of them do, a spread of 0.23 eV. The first polarisation lies perpendicular to the bc plane and the last at 9° from c, 83° apart.", "Up to 10 eV, the mean ε₂, smoothed, has peaks of 11 at 3.9 eV and 5.5 at 8.3 eV.", "The mean index rises by 0.2438 from 656 to 486 nm, for an Abbe number of 7.0, which doesn't count, since the crystal absorbs at or near those wavelengths.", "Sunlight (AM1.5G) offers 6.1 mA/cm² above the band gap of 2.51 eV, of which a film 500 nm thick on a mirror, with no reflection at its front, absorbs 3.4 by direct transitions. With only the radiative loss of a perfect absorber with that gap, a film's efficiency would be 6.8%."]}, "run_times": {"this_property": ["HSE06 single point with band energies (28 atoms, 48 k-points, bands at 6 k-points): 43 s on 16 vCPUs (AMD EPYC).", "r²SCAN single point with independent-particle optics, 2 runs (28 atoms, 60 k-points): 26 s (1 k-point for the optics, 57 empty bands) and 13 min (87 empty bands) on 4 vCPUs (AMD EPYC).", "Together these used 64 vCPU-minutes."]}}